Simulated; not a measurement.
{"material": "HfMo₂ on 4H-SiC(000-1)", "family": "contacts to silicon carbide", "design": {"semiconductor": "4H-SiC", "face": "(000-1)", "contact": "HfMo2"}, "name": "HfMo₂ on 4H-SiC(000-1)", "semiconductor": "4H-SiC", "semiconductor_face": "(000-1)", "contact": "HfMo2", "contact_structure": "relaxed from COD 1522747", "contact_space_group": "Fd-3m", "spin": "none, so any magnetic order is left out", "terminating_element": null, "segregated_element": null, "method": "Periodic cells of alternating semiconductor and contact, each with two interfaces and its own orientation of the contact, which takes the strain. The learned potential PET-MAD chose each cell's endings and arrangement. Our DFT code then relaxed all but the semiconductor's middle in r²SCAN (PAW, 480 eV). A barrier joins r²SCAN's Fermi level to the bulk's HSE06 band edges through the electrostatic potential in that middle, with spin–orbit coupling in the valence edge. It is the named face's, and the interface energy is the mean of that face's and the opposite one's. The interface energy is against the bulk semiconductor and the strained contact, whose strain energy is the learned potential's, at the chemical potentials given, which are in the middle of any range that is left free, and against the pure element for any added atoms. That with no reservoir has each cell at the potentials that favour it least, of those that the two crystals allow. A relaxation has settled once its forces are under 0.12 eV/Å and the next step promises under 0.03 eV, or once they are under 0.35 eV/Å and two steps have gained under 0.03 eV.", "check_against_measurements": {"summary": "This method failed its comparison with measurements on such contacts. Against 8 published barriers of cleanly laid or reacted contacts on bare 6H-SiC, it was 0.39 eV off (root mean square), and 0.18 eV too high on average. Seven more, on oxygen-covered 3C-SiC, were 0.71 eV too low. Over all 15, the difference between two contacts was 0.51 eV off, which is worse than the 0.41 eV of predicting none, and had the right sign in only 12 of 23 pairs that differ by 0.2 eV or more. Most compounds, and interface energies, are unchecked. The calculated gaps are 0.11 to 0.14 eV under the measured ones in Hara's thesis (Kyoto University). So these values are this method's, and aren't known to be a real contact's.", "properties": {}}, "notes": ["with one cell, the barrier is that of the arrangement found, and another search could give a different one", "on this polar face the barrier is rough, as the potential's slope in the semiconductor's middle is followed in a straight line to the face", "every interface is clean and at 0 K; the search lets the outer 3 to 4 Å of each crystal mix, which for a reactive metal can take up most or all of the contact, as that may be only 11 Å thick", "the search is short and can miss the lowest arrangement, and the barriers have no image lowering or band bending", "the k-mesh is shifted to leave out the zone's centre, so states at a band's very edge aren't sampled; a negative barrier means that the Fermi level lies in the band, and its size is rough", "VASP supplied the band edges' small steps from the k-mesh to the true extrema, and the spin–orbit shift", "the search could add or remove outer atoms, so the element that meets the contact needn't be the one that usually ends this face"], "electron_barrier_eV": 1.56, "hole_barrier_eV": 1.57, "hse06_band_gap_eV": 3.14, "interface_energy_J_per_m2": 0.54, "interface_energy_with_no_reservoir_J_per_m2": 0.86, "values_are": "means over the cells", "cells_without_a_result": 0, "barrier_standard_error_eV": 0.27, "barrier_standard_error_is": "from the 0.27 eV by which such a contact's cells usually scatter", "chemical_potentials_against_the_elements_eV": {"Si": -0.36, "C": -0.36, "Hf": -0.25, "Mo": -0.13}, "cells": [{"contact_face": "(111)", "contact_strains_percent": [-0.2, -0.2], "area_angstrom2": 24.6, "formula": "C24Hf7Mo12Si26", "electron_barrier_eV": 1.56, "hole_barrier_eV": 1.57, "interface_energy_J_per_m2": 0.54, "rough_electron_barrier_at_the_opposite_face_eV": 0.97, "k_mesh": [6, 6, 1], "largest_force_eV_per_angstrom": 0.096, "relaxation_settled": true, "thickest_mixed_layer_angstrom": 0.0, "contact_atoms": 19, "contact_atoms_over_3.6_angstrom_from_the_semiconductors": 12, "structure_from_the_learned_potential": {"lattice_angstrom": [[4.614, 2.664, 0.0], [-4.614, 2.664, 0.0], [1.526, -0.894, 35.17]], "species": ["Mo", "Mo", "Mo", "Hf", "Mo", "Hf", "Si", "Si", "Si", "C", "C", "C", "Si", "Si", "Si", "C", "C", "C", "Si", "Si", "Si", "C", "C", "C", "Si", "Si", "Si", "C", "C", "C", "Si", "Si", "Si", "C", "C", "C", "Si", "Si", "Si", "C", "C", "C", "Si", "Si", "Si", "C", "C", "C", "Si", "Si", "Si", "C", "C", "C", "Si", "Si", "Hf", "Mo", "Mo", "Mo", "Hf", "Mo", "Hf", "Mo", "Mo", "Mo", "Hf", "Mo", "Hf"], "cartesian_positions_angstrom": [[-3.821, 2.24, -14.702], [-1.542, 3.558, -14.707], [0.791, 2.207, -14.703], [-1.531, 0.893, -12.989], [-3.071, 3.557, -12.34], [0.002, 3.555, -12.322], [-0.022, 0.062, -10.382], [1.602, 2.657, -10.38], [-1.576, 2.617, -10.379], [0.0, 3.555, -9.82], [-3.076, 3.554, -9.768], [-1.537, 0.89, -9.708], [0.001, 3.554, -7.896], [-3.074, 3.554, -7.869], [-1.536, 0.89, -7.835], [-1.534, 4.434, -7.26], [1.531, 4.442, -7.26], [0.006, 1.784, -7.26], [0.003, 1.782, -5.351], [1.534, 4.442, -5.352], [-1.536, 4.437, -5.351], [1.538, 0.89, -4.727], [-1.538, 0.89, -4.731], [0.0, 3.554, -4.723], [1.538, 0.888, -2.832], [-1.538, 0.888, -2.832], [0.0, 3.552, -2.832], [-1.538, 2.664, -2.209], [0.0, 0.0, -2.209], [1.538, 2.664, -2.209], [-1.538, 2.664, -0.315], [0.0, 0.0, -0.315], [1.538, 2.664, -0.315], [1.538, 0.888, 0.315], [-1.538, 0.888, 0.315], [0.0, 3.552, 0.315], [1.538, 0.888, 2.203], [-1.538, 0.888, 2.203], [0.0, 3.552, 2.203], [0.0, 1.776, 2.826], [1.538, 4.44, 2.826], [-1.538, 4.44, 2.826], [-0.0, 1.775, 4.72], [1.538, 4.439, 4.72], [-1.538, 4.439, 4.72], [1.538, 0.887, 5.356], [-1.538, 0.887, 5.356], [-0.0, 3.55, 5.355], [0.028, 3.533, 7.243], [3.048, 3.533, 7.244], [1.537, 0.917, 7.244], [-1.538, 2.661, 7.842], [-0.0, -0.003, 7.845], [1.538, 2.661, 7.89], [-1.532, 2.667, 9.715], [-0.001, -0.0, 9.721], [1.539, 2.663, 10.197], [-3.056, 2.66, 11.737], [-0.77, 1.344, 11.74], [-0.773, 3.982, 11.743], [1.547, 2.663, 13.413], [-4.606, 2.661, 13.966], [-1.529, 2.664, 14.499], [3.082, 2.661, 16.125], [0.775, 1.33, 16.125], [0.776, 3.991, 16.125], [-1.533, 2.665, 17.764], [1.542, 2.662, 18.278], [-4.609, 2.664, 18.852]]}, "structure_relaxed_in_r2scan": {"lattice_angstrom": [[4.614, 2.664, 0.0], [-4.614, 2.664, 0.0], [1.536, -0.885, 35.162]], "species": ["Mo", "Mo", "Mo", "Hf", "Mo", "Hf", "Si", "Si", "Si", "C", "C", "C", "Si", "Si", "Si", "C", "C", "C", "Si", "Si", "Si", "C", "C", "C", "Si", "Si", "Si", "C", "C", "C", "Si", "Si", "Si", "C", "C", "C", "Si", "Si", "Si", "C", "C", "C", "Si", "Si", "Si", "C", "C", "C", "Si", "Si", "Si", "C", "C", "C", "Si", "Si", "Hf", "Mo", "Mo", "Mo", "Hf", "Mo", "Hf", "Mo", "Mo", "Mo", "Hf", "Mo", "Hf"], "cartesian_positions_angstrom": [[-3.835, 2.229, -14.734], [-1.557, 3.549, -14.734], [0.778, 2.204, -14.733], [-1.538, 0.883, -13.106], [-3.071, 3.551, -12.328], [-0.001, 3.55, -12.33], [-0.033, 0.067, -10.397], [1.614, 2.66, -10.397], [-1.578, 2.601, -10.395], [0.001, 3.551, -9.822], [-3.075, 3.552, -9.763], [-1.537, 0.888, -9.681], [0.0, 3.552, -7.906], [-3.076, 3.552, -7.868], [-1.538, 0.888, -7.83], [-1.534, 4.43, -7.252], [1.528, 4.441, -7.252], [0.006, 1.784, -7.252], [0.004, 1.781, -5.352], [1.532, 4.44, -5.352], [-1.535, 4.434, -5.352], [1.538, 0.888, -4.724], [-1.537, 0.888, -4.73], [0.0, 3.551, -4.72], [1.538, 0.888, -2.832], [-1.538, 0.888, -2.832], [0.0, 3.552, -2.832], [-1.538, 2.664, -2.209], [0.0, 0.0, -2.209], [1.538, 2.664, -2.209], [-1.538, 2.664, -0.315], [0.0, 0.0, -0.315], [1.538, 2.664, -0.315], [1.538, 0.888, 0.315], [-1.538, 0.888, 0.315], [0.0, 3.552, 0.315], [1.538, 0.888, 2.203], [-1.538, 0.888, 2.203], [0.0, 3.552, 2.203], [0.0, 1.776, 2.826], [1.538, 4.44, 2.826], [-1.538, 4.44, 2.826], [-0.0, 1.776, 4.724], [1.538, 4.44, 4.724], [-1.537, 4.439, 4.724], [1.538, 0.889, 5.354], [-1.538, 0.887, 5.355], [0.001, 3.551, 5.354], [0.026, 3.538, 7.249], [3.051, 3.538, 7.25], [1.538, 0.918, 7.249], [-1.538, 2.665, 7.841], [0.001, 0.001, 7.841], [1.538, 2.664, 7.906], [-1.526, 2.667, 9.702], [-0.0, -0.003, 9.704], [1.538, 2.664, 10.206], [-3.063, 2.662, 11.695], [-0.77, 1.34, 11.699], [-0.774, 3.99, 11.703], [1.54, 2.663, 13.337], [-4.608, 2.663, 13.881], [-1.536, 2.663, 14.413], [3.071, 2.662, 16.064], [0.768, 1.332, 16.068], [0.768, 3.993, 16.07], [-1.543, 2.662, 17.713], [1.531, 2.662, 18.234], [-4.616, 2.664, 18.809]]}}], "notes_on_the_results": {"notes": ["the search could add or remove atoms at the chemical potentials given, as if from a reservoir, and the interface energy includes what that gained; had the two crystals been their only source, with pure elements left over, the same cells would give 0.86 J/m², or less if those elements reacted in turn"]}, "run_times": ["structure search with the learned potential PET-MAD (69 atoms): 357 s on 16 vCPUs (AMD EPYC).", "r²SCAN relaxation in our DFT code (69 atoms): 141 s on 16 vCPUs (AMD EPYC).", "r²SCAN single point in our DFT code (69 atoms): 108 s on 16 vCPUs (AMD EPYC)."]}